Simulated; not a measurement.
{"formula": "C10H14CoN8O2", "space_group": "P-1", "property": "magnetic ordering temperature, exchange couplings and magnons", "method": {"name": "r²SCAN+rVV10 fit to collinear orders' energies, with a classical Monte Carlo", "program": "The DFT code and UppASD 6.0.2", "known_error": "On insulators in our tests, it came within a quarter of the measured ordering temperature for 8 of 17, and was mostly too high."}, "notes": ["The couplings are from the energies of collinear orders, with the relaxed crystal held. 14 runs were made, in cells of up to 70 atoms. The k-meshes have 16 to 18 points.", "The magnons are from linear spin-wave theory without anisotropy.", "The Curie–Weiss temperature is much rougher than an ordering temperature, and can have the wrong sign where couplings compete.", "A coupling's neighbours are the number of such pairs that an atom of its first site has, on average.", "With the same couplings, quantum spins S would have mean-field and Curie–Weiss temperatures (S + 1)/S times as large as these classical ones.", "The remaining notes are on the crystal's structure and ground state.", "Without a U, the gap in r²SCAN+rVV10 of a compound with moments on an open d shell can be several times too narrow.", "r²SCAN+rVV10 can choose the wrong magnetic order, or give one to a crystal that really has none."], "caution": "Some of these results are doubtful; see the notes after them.", "values": {"neel_temperature_K": 1.2, "mean_field_temperature_K": 5.6, "curie_weiss_temperature_K": -5.5, "model_keeps_the_order": true, "magnon_bandwidth_meV": 0.96, "fastest_magnon_speed_km_per_s": 1.0, "slowest_magnon_speed_km_per_s": 0.09, "mean_spins_with_what_they_induce_μB": {"Co": 3.0}, "chief_couplings": [{"pair": "Co–Co", "distance_Å": 6.21, "neighbours": 2, "spins": "opposed", "J_meV": -0.01}, {"pair": "Co–Co", "distance_Å": 7.33, "neighbours": 2, "spins": "opposed", "J_meV": -0.7}, {"pair": "Co–Co", "distance_Å": 8.7, "neighbours": 2, "spins": "parallel", "J_meV": 0.0}, {"pair": "Co–Co", "distance_Å": 8.75, "neighbours": 2, "spins": "opposed", "J_meV": -0.01}]}, "structure": {"cell": {"a": 6.21, "b": 7.332, "c": 8.101, "alpha": 101.73, "beta": 105.94, "gamma": 100.51}, "sites": [["Co", "1a", 0, 0, 0], ["C", "2i", 0.1539, 0.8078, 0.5353], ["C", "2i", 0.2146, 0.6447, 0.9046], ["C", "2i", 0.2352, 0.3341, 0.8788], ["C", "2i", 0.4434, 0.1223, 0.288], ["C", "2i", 0.4333, 0.6867, 0.4036], ["O", "2i", 0.2357, 0.1231, 0.2607], ["N", "2i", 0.1723, 0.7903, 0.956], ["N", "2i", 0.2091, 0.1818, 0.9052], ["N", "2i", 0.273, 0.4942, 0.8361], ["N", "2i", 0.39, 0.7943, 0.5573], ["H", "2i", 0.0395, 0.6643, 0.5037], ["H", "2i", 0.096, 0.8719, 0.4259], ["H", "2i", 0.1454, 0.896, 0.6574], ["H", "2i", 0.3831, 0.3061, 0.5636], ["H", "2i", 0.335, 0.5361, 0.3651], ["H", "2i", 0.378, 0.7472, 0.291], ["H", "2i", 0.5019, 0.0489, 0.1829]], "relaxed_in": "r²SCAN+rVV10", "starting_structure": "a measured one from the Crystallography Open Database"}, "ground_state": {"method": "r²SCAN+rVV10", "program": "dft", "energy_above_hull_meV_per_atom": 226, "magnetic_order": "antiferromagnetic"}, "notes_on_the_results": {"notes": ["They are fitted to E = −Σ J e·e over pairs of unit vectors, so a positive J favours parallel spins. There are 5 couplings, out to 8.8 Å, which take in those of longer bonds. Of the couplings, 1 is too small to tell from none, and taken as none. The fit misses the energies by 0.00 meV per spin, where those energies span 1.4 meV per spin.", "All of one atom's couplings add up to: Co +1.44 meV. In such a sum each counts as positive where it favours this order. In the model, parallel spins lie 1.4 meV per spin above this order, with the structure held.", "In the model this order is stable against every small turn, so no spiral, canting or other order lies lower.", "In one direction its order has next to no stiffness, since its layers or chains are hardly coupled or since couplings cancel, and a lone layer or chain of such spins never quite orders. So the Monte Carlo's figure is only an estimate: the temperature at which the order spreads across the finite sample that was simulated, or across one of its layers. Whether and where the real crystal orders would depend on its anisotropy and on quantum fluctuations, which are left out.", "The remaining notes are on the crystal's structure and ground state.", "Its volume ends 8% smaller and its cell's c ends 6% shorter than in the measured structure from which it began. The calculation leaves out thermal and zero-point expansion."]}, "run_times": {"this_property": ["r²SCAN+rVV10 single point, 14 runs (70 atoms, spin-polarised): from 21 s (16 k-points) to 51 s (18 k-points) on 16 vCPUs (AMD EPYC), summing to 6.8 min.", "UppASD, classical Heisenberg Monte Carlo temperature scan with the model's ground state and spin waves (2 spins and 8 couplings per cell, supercells of some thousands of spins): 18 s on 16 vCPUs (AMD EPYC).", "Together these used 1.9 vCPU-hours."]}}